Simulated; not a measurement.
{"formula": "Sr2PtN2", "space_group": "I4/mmm", "property": "lattice thermal conductivity", "of": {"temperature_K": 300}, "method": {"name": "the phonons' Boltzmann equation with three-phonon, four-phonon and isotope scattering but none by spins, and wave-like tunnelling between branches, on forces from r²SCAN", "program": "The DFT code, phono3py 4.13 and FourPhonon 1.3, with our own scripts for the force constants", "known_error": "In our test of r²SCAN near 300 K on 44 crystals that are bonded in three dimensions, it lay typically 13% above single crystals' measured values and 50% above polycrystals', and one in ten was off by a factor of 2. None of those was a metal or a magnet, or held hydrogen."}, "notes": ["The crystal is taken as perfectly ordered, and any mixing of its elements on one kind of site, as in a solid solution, would usually lower the conductivity, and greatly if their masses differ widely.", "The conductivity is a mean over directions, for the perfect lattice as it is at 0 K, whether or not that survives to this temperature.", "The strongest bonds set the cubic forces' share, which says little of a loosely held atom.", "The carriers' medians are weighted by the heat that each mode carries, and that of the free path needn't be the product of the other two. These medians follow whichever modes still carry the heat, so more scattering can raise them.", "Branches are counted from the lowest at each wavevector.", "The phonons' mesh has 2,890 wavevectors, and a listed mode's share of the heat is that of all its equivalent wavevectors together. The modes nearest Γ also stand for the longer waves that the mesh misses, so their shares, and those of the lowest frequencies, depend on the mesh.", "Tunnelling between branches is in the conductivity, and is left out of the shares of the heat and of the medians.", "The grains' walls are taken to scatter every phonon. The values by axis within one grain include tunnelling.", "The heat capacity and the diffusivity too are the vibrations' alone.", "Wavevectors q are in the reciprocal axes of the conventional cell.", "The values leave out spin–orbit coupling.", "The remaining notes are on the crystal's structure and ground state.", "The ground state's two gaps alone don't show whether spin–orbit coupling has inverted the bands.", "The magnetic orders were compared without spin–orbit coupling, which is strong on Pt, and can change which is lowest.", "r²SCAN can choose the wrong magnetic order, or give one to a crystal that really has none."], "caution": "Some of these results are doubtful; see the notes after them.", "structure": {"cell": {"a": 3.859, "c": 12.813}, "sites": [["Sr", "4e", 0, 0, 0.3516], ["Pt", "2a", 0, 0, 0], ["N", "4e", 0, 0, 0.1493]], "relaxed_in": "r²SCAN", "starting_structure": "a calculated one from the Materials Project"}, "values": {"conductivity_W_per_m_K": 7.7, "conductivity_by_axis_W_per_m_K": {"a": 6.8, "b": 6.8, "c": 9.6}, "isotopically_pure_conductivity_W_per_m_K": 7.8, "conductivity_in_100_nm_grains_W_per_m_K": 5.3, "conductivity_by_axis_within_one_100_nm_grain_W_per_m_K": {"a": 4.6, "b": 4.6, "c": 6.9}, "frequency_below_which_heat_is_carried_in_100_nm_grains_cm-1": {"50%": 76, "90%": 156}, "percent_of_heat_by_the_lowest_three_branches_in_100_nm_grains": 67, "lattice_thermal_diffusivity_mm2_per_s": 4.1, "isochoric_heat_capacity_MJ_per_m3_K": 1.89, "heat_carriers": {"median_free_path_nm": 31, "median_speed_km_per_s": 2.0, "median_lifetime_ps": 15, "percent_of_heat_capacity_that_carries_half_the_heat": 4.0}, "frequency_below_which_heat_is_carried_cm-1": {"50%": 67, "90%": 133}, "percent_of_heat_by_frequency_cm-1": {"0 to 50": 33, "50 to 100": 46, "100 to 150": 13, "150 to 200": 2, "200 to 250": 0, "250 to 300": 2, "over 300": 4}, "percent_of_heat_by_branch": {"1": 27, "2": 22, "3": 26, "4": 6, "5": 6, "6": 2, "7 to 15": 11}, "modes_that_carry_the_most_heat": [{"branch": 3, "at": "q = (1/17, 0, 0)", "equivalent_wavevectors": 4, "frequency_cm-1": 21, "speed_km_per_s": 4.0, "lifetime_ps": 140, "percent_of_heat": 3.3}, {"branch": 2, "at": "q = (1/17, 1/17, 0)", "equivalent_wavevectors": 4, "frequency_cm-1": 16, "speed_km_per_s": 2.2, "lifetime_ps": 480, "percent_of_heat": 2.8}, {"branch": 3, "at": "q = (1/17, 0, 1/5)", "equivalent_wavevectors": 8, "frequency_cm-1": 32, "speed_km_per_s": 4.7, "lifetime_ps": 39, "percent_of_heat": 2.1}, {"branch": 1, "at": "q = (1/17, 0, 0)", "equivalent_wavevectors": 4, "frequency_cm-1": 10, "speed_km_per_s": 2.1, "lifetime_ps": 280, "percent_of_heat": 1.8}, {"branch": 1, "at": "q = (1/17, 1/17, 1/5)", "equivalent_wavevectors": 8, "frequency_cm-1": 20, "speed_km_per_s": 2.2, "lifetime_ps": 140, "percent_of_heat": 1.6}, {"branch": 3, "at": "q = (2/17, 0, 1/5)", "equivalent_wavevectors": 8, "frequency_cm-1": 46, "speed_km_per_s": 3.8, "lifetime_ps": 36, "percent_of_heat": 1.1}, {"branch": 1, "at": "q = (0, 0, 1/5)", "equivalent_wavevectors": 2, "frequency_cm-1": 12, "speed_km_per_s": 2.2, "lifetime_ps": 260, "percent_of_heat": 1.0}, {"branch": 2, "at": "q = (0, 0, 1/5)", "equivalent_wavevectors": 2, "frequency_cm-1": 12, "speed_km_per_s": 2.2, "lifetime_ps": 260, "percent_of_heat": 1.0}], "heat_capacity_weighted_anharmonic_linewidth_percent_of_frequency": 1.3, "cubic_forces_at_classical_thermal_displacements_percent_of_harmonic": 21, "four_phonon_percent_of_heat_carrying_phonons_scattering": 10, "tunnelling_percent_of_conductivity": 1}, "ground_state": {"method": "r²SCAN", "program": "dft", "energy_above_hull_meV_per_atom": 5, "magnetic_order": "antiferromagnetic"}, "notes_on_the_results": {"notes": ["The force constants were fitted to the forces in 62 randomly displaced supercells, without the long-range forces of Born charges, which couldn't be calculated.", "The forces are those of the antiferromagnetic state that was calculated, at 0 K. Its spins then have less symmetry than the crystal, so the fit averages the force constants over their domains, and misses the harmonic forces by 2.2%. Heat that the spins carry is left out, and so is their scattering of phonons. That scattering would lower the lattice's part, above all where the spins are disordered. In our test at 300 K, MnF₂, MnO and MnTe, and NiO and Fe₂O₃ with a U, came out at 0.7 to 1.4 times their measured conductivities, but Cr₂O₃ at 3.4 times.", "The conductivity would be 15% higher without four-phonon scattering, and 2% lower in the relaxation-time approximation.", "Our own correction for the longest sound waves, which phono3py's mesh samples poorly, gives 7% of the conductivity.", "By the fitted force constants, the lowest optical mode at Γ is 109 cm⁻¹, moving the atoms mostly perpendicular to c, with 96% of its kinetic energy on Sr; and the lowest mode of the waves that double the cell, at the zone-boundary point q = (0, 0, 1), is 55 cm⁻¹, moving the atoms mostly perpendicular to c, with 75% of its kinetic energy on Pt and 21% on Sr. A mode can be low because its atoms are heavy, so these shares needn't show which atom is held most loosely.", "A separate calculation of its harmonic spectrum, by frozen waves, found no imaginary mode at its own wavevectors.", "The remaining notes are on the crystal's structure and ground state.", "Without a U, the gap in r²SCAN of a compound with moments on an open d shell can be several times too narrow."]}, "run_times": {"this_property": ["Drawing of randomly displaced supercells: 1 s on 4 vCPUs (AMD EPYC).", "r²SCAN single point, 66 runs (spin-polarised): from 26 s (30 atoms, 30 k-points) to 94 s (50 atoms, 45 k-points) on 16 vCPUs (AMD EPYC), summing to 55 min.", "PBEsol+U single point, 6 runs (10 atoms, spin-polarised): from 7 s (36 k-points, light settings) to 11 s (75 k-points) on 4 vCPUs (AMD EPYC), summing to 55 s.", "PBEsol+U single point (10 atoms, 504 k-points, spin-polarised): 8 s on 16 vCPUs (AMD EPYC).", "PBEsol+U search for the lowest filling of the orbitals, 2 runs (10 atoms, 3×3×3 k-mesh, spin-polarised, light settings): 4 s each on 4 vCPUs (AMD EPYC).", "PBEsol+U relaxation, 2 runs (10 atoms, spin-polarised): 11 s (120 k-points, 6 steps) and 11 s (200 k-points, 3 steps) on 16 vCPUs (AMD EPYC).", "PBEsol+U single point with band energies, 3 runs (10 atoms, 504 k-points, spin-polarised): from 10 s (bands at 8 k-points) to 26 s (bands at 643 k-points) on 16 vCPUs (AMD EPYC), summing to 51 s.", "phono3py and FourPhonon, phonon Boltzmann transport with three-phonon scattering and randomly sampled four-phonon processes, after a fit of force constants to given forces (5 atoms, 2,890 three-phonon q-points): 3.2 min on 16 vCPUs (AMD EPYC).", "Together these used 16 vCPU-hours."]}}